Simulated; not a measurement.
{"series": "Adatoms on Co(0001) with Mo in a quarter of its top layer", "what_changes": "the adatom", "about": "These values are gathered from the members' own records, and the series may have further members that aren't given here. A pair of members is compared in the methods that have both. The methods disagree on it if two put it in opposite orders, each by more than any stated margin, and it's otherwise too close to tell if one is within that margin. Signs are counted likewise. A percentage is null where the mean size is within the margin. Agreement between methods doesn't show that they're right.", "quantities": [{"quantity": "barrier for hopping, in the easiest direction, in eV", "methods_and_checks": ["Plane-wave PAW in the DFT code. Sites and paths were searched on a learned potential that was corrected to each member's first method, and were converged in every semilocal one, while any hybrid's values are single points. A barrier for hopping is the highest saddle on the lowest route that was found from the adatom's lowest site to a copy of it, less that site's energy. On flat faces, mostly of metals, r²SCAN+rVV10's barriers have a median error of 26% against 87 measurements, which misses our mark of 20%. No strained, capped, alloyed or partly covered metal was among them."], "members": [{"member": "Co", "RPBE": 0.472, "r²SCAN+rVV10": 0.531}, {"member": "Cu", "RPBE": 0.252, "r²SCAN+rVV10": 0.352}, {"member": "Mo", "RPBE": 0.468, "r²SCAN+rVV10": 0.221}, {"member": "Ru", "note": "Its own record lists a doubt.", "RPBE": 0.209, "r²SCAN+rVV10": 0.261}], "agreement": {"margin": 0.02, "r²SCAN+rVV10 against RPBE": {"on_each_member's_sign": {"agree": 4, "disagree": 0}, "on_each_pair's_order": {"agree": 3, "disagree": 2, "too_close_to_tell": 1}, "mean_difference": -0.009, "mean_absolute_difference_as_percent_of_the_mean_size": 32.7, "mean_absolute_difference_in_changes_between_members_as_percent_of_their_mean_size": 104.3}}}, {"quantity": "adsorption energy, in eV", "methods_and_checks": ["Plane-wave PAW in the DFT code. Sites and paths were searched on a learned potential that was corrected to each member's first method, and were converged in every semilocal one, while any hybrid's values are single points. An adsorption energy is from the clean slab and the free atom, and is negative where the atom binds. Against 26 measured adsorption energies of metal atoms, nearly all on metals, r²SCAN+rVV10's median error is 26% (0.53 eV; always guessing the measured median gives 15%), and it binds too strongly in 21. That misses our mark of 10%."], "members": [{"member": "Co", "RPBE": -3.66, "r²SCAN+rVV10": -4.135}, {"member": "Cu", "RPBE": -2.78, "r²SCAN+rVV10": -3.604}, {"member": "Mo", "RPBE": -4.197, "r²SCAN+rVV10": -4.002}, {"member": "Ru", "note": "Its own record lists a doubt.", "RPBE": -4.648, "r²SCAN+rVV10": -5.179}], "agreement": {"margin": 0.02, "r²SCAN+rVV10 against RPBE": {"on_each_member's_sign": {"agree": 4, "disagree": 0}, "on_each_pair's_order": {"agree": 5, "disagree": 1}, "mean_difference": -0.409, "mean_absolute_difference_as_percent_of_the_mean_size": 13.2, "mean_absolute_difference_in_changes_between_members_as_percent_of_their_mean_size": 50.7}}}]}